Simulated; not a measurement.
{"formula": "FeSc2SnO6", "space_group": "P1", "property": "surface energy and band edges", "of": {"face": "(0 1 -1)", "terminations": ["O, with Sc at 0.38 Å beneath it as cut", "O, with Fe at 0.41 Å beneath it as cut"]}, "method": {"name": "r²SCAN+U (U = 2.5 eV on Fe) on a slab", "program": "dft"}, "notes": ["The cut breaks 11.2 Sc–O (2.09 to 2.25 Å), 7.5 Fe–O (2.14 to 2.31 Å) and 3.7 Sn–O (2.15 Å) bonds per nm², for the two new faces together.", "The slab's two sides differ, so its energy and stress are their means, and any pair of numbers is in the order of the terminations.", "With a U, the d or f electrons at a face may have several states, and no other was sought.", "The slab is bare and stoichiometric. A learned potential (PET-OMat) chose its cut.", "The values leave out spin–orbit coupling.", "The remaining notes are on the crystal's structure and ground state.", "In our tests on oxides, the gap in r²SCAN with a U missed measured ones by 0.5 eV on average, and was about as often too wide as too narrow.", "r²SCAN+U can choose the wrong magnetic order, or give one to a crystal that really has none."], "caution": "Some of these results are doubtful; see the notes after them.", "structure": {"cell": {"a": 5.304, "b": 5.328, "c": 5.647, "alpha": 117.23, "beta": 90.97, "gamma": 119.58}, "sites": [["Fe", "1a", 0, 0, 0], ["Sc", "1a", 0.2157, 0.4295, 0.6376], ["Sc", "1a", 0.7182, 0.4359, 0.1409], ["Sn", "1a", 0.5092, 0.0151, 0.5178], ["O", "1a", 0.1214, 0.5377, 0.3304], ["O", "1a", 0.322, 0.2213, 0.817], ["O", "1a", 0.4091, 0.2099, 0.3197], ["O", "1a", 0.6083, 0.9163, 0.8233], ["O", "1a", 0.8006, 0.9155, 0.331], ["O", "1a", 0.9067, 0.5001, 0.8161]], "relaxed_in": "r²SCAN+U (U = 2.5 eV on Fe)", "starting_structure": "a calculated one from the Alexandria database", "slab": {"atoms": 100, "thickness_A": 22.0, "surface_cell": {"a": 5.3, "b": 10.06, "gamma": 89.2}}}, "values": {"mean_surface_energy_J_per_m2": null, "ionisation_energy_eV": null, "electron_affinity_eV": null}, "ground_state": {"method": "r²SCAN+U", "program": "dft", "energy_above_hull_meV_per_atom": 44, "magnetic_order": "antiferromagnetic"}, "notes_on_the_results": {"notes": ["Those differ slightly, which adds to the error of any difference between the runs, and can by itself fail a check.", "As cut, the slab has an electric field inside, from a polar cut or from charge that passes between its sides, and it wasn't relaxed. Another termination of this face needn't have one. Such a field tilts a slab's levels, and makes its energy depend on its thickness. So its figures are unreliable, and none is given as a value.", "The remaining notes are on the crystal's structure and ground state.", "The lowest calculated mixture of competing phases rests on the fitted energy of Fe, with which that metal's compounds are usually off by 0.1 eV for each of its atoms, and seldom by over 0.3. Alloys and other metal-rich compounds of Fe are left out in r²SCAN+U, and one of them might lower the mixture."], "on_the_method": {"known_error": "None applies, since it gives no value."}}, "run_times": {"this_property": ["The learned potential PET-OMat, first guess at the structure, which DFT may not use (20 atoms): 9 s on 4 vCPUs (AMD EPYC).", "The learned potential PET-OMat, screening and relaxations of candidate slabs, 6 runs: from 67 s (at most 96 atoms, 1 face) to 5.3 min (at most 96 atoms, 12 faces) on 16 vCPUs (AMD EPYC), summing to 13 min.", "r²SCAN+U single point, 18 runs (spin-polarised): from 10 s (20 atoms, 48 k-points) to 23 min (60 atoms, 121 k-points, cell with vacuum) on 16 vCPUs, summing to 2.2 h.", "r²SCAN+U single point, 4 runs (100 atoms, 66 k-points, spin-polarised, cell with vacuum): 15 to 32 min each on 32 vCPUs, summing to 89 min.", "r²SCAN+U single point, with its SCF unconverged (60 atoms, 16 k-points, spin-polarised, cell with vacuum): 7.4 min on 16 vCPUs (AMD EPYC).", "r²SCAN+U single point, 2 runs (60 atoms, spin-polarised, cell with vacuum): 50 min (16 k-points) and 94 min (121 k-points) on 32 vCPUs (Intel Xeon).", "r²SCAN+U relaxation in a fixed cell, with its SCF unconverged (40 atoms, 16 k-points, spin-polarised, cell with vacuum): 2.7 min on 16 vCPUs (AMD EPYC).", "r²SCAN+U relaxation in a fixed cell (40 atoms, 16 k-points, spin-polarised, cell with vacuum, 12 steps): 82 min on 32 vCPUs (Intel Xeon).", "r²SCAN+U relaxation in a fixed cell, 4 runs (spin-polarised): from 77 s (20 atoms, 48 k-points, 6 steps) to 25 min (60 atoms, 49 k-points, cell with vacuum, 8 steps) on 16 vCPUs (Intel Xeon), summing to 48 min.", "r²SCAN+U single point with band energies (20 atoms, 32 k-points, bands at 1 k-point, spin-polarised): 8 s on 16 vCPUs (AMD EPYC).", "HSE06 single point, 2 runs (20 atoms, 32 k-points, spin-polarised): 56 to 86 s each on 16 vCPUs.", "PBEsol+U single point, 2 runs (20 atoms, 12 k-points, spin-polarised): 14 to 21 s each on 4 vCPUs (AMD EPYC).", "PBEsol+U search for the lowest filling of the orbitals (20 atoms, 12 k-points, spin-polarised, light settings): 35 s on 4 vCPUs (AMD EPYC).", "Together these used 223 vCPU-hours.", "These runs were for 8 cuts of its faces together."]}}